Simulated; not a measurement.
{"formula": "Ca2La6CoRu", "space_group": "Fm-3m", "property": "relaxed structure and formation energy", "method": {"name": "r²SCAN", "program": "dft", "known_error": "On magnetic metals in our tests, it missed measured formation enthalpies by 0.08 eV per atom and volumes by 2% on average. Its competing phases and elements may have used any of our builds. Put on one zero, their energies agreed within 0.13 meV per atom in nine of ten, but about one magnetic run in fifty ended in another state."}, "notes": ["A learned potential took the relaxation's first steps, and DFT finished it. No distortion of lower symmetry was looked for, except any that an order of spins or orbitals brings, so the crystal may be unstable against one.", "The hull is built from a list of measured and predicted phases of these elements, in the same method. Most of those were relaxed by a learned potential and then loosely by DFT, which in a few left the potential's cell as it was.", "In our tests the cohesive energies of 22 transition metals missed by 0.4 eV per atom on average, and a compound carries its elements' errors in proportion.", "The states at the Fermi level are averaged over about 0.1 eV.", "Our list of phases has no other structure of this formula, so none was compared.", "r²SCAN puts the magnetic metals Cr, Fe and Co too low in energy beside many of their compounds, so one that has been made can seem unstable, most of all where that element is among its competing phases. In our tests, the formation energies of CoSb, Co₂P, Zr₂Co, HfCo₂, FeGe, FeSi and Cr₃Si lay about 0.1 to 0.2 eV per atom above measured ones, but those of Pt's alloys with Cr or Fe (CrPt₃, FePt, FePt₃ and Fe₃Pt) lay about as far below."], "caution": "Some of these results are doubtful; see the notes after them.", "structure": {"cell": {"a": 11.217}, "sites": [["Ca", "8c", 0.25, 0.25, 0.25], ["La", "24e", 0.2476, 0, 0], ["Co", "4a", 0, 0, 0], ["Ru", "4b", 0.5, 0.5, 0.5]], "relaxed_in": "r²SCAN", "before_relaxation": {"source": "a calculated one from the Alexandria database", "space_group": "Fm-3m", "cell": {"a": 11.209}, "sites": [["Ca", "8c", 0.25, 0.25, 0.25], ["La", "24e", 0.2473, 0, 0], ["Co", "4a", 0, 0, 0], ["Ru", "4b", 0.5, 0.5, 0.5]]}}, "values": {"formation_energy_eV_per_atom": -0.073, "energy_above_hull_meV_per_atom": 66, "cohesive_energy_eV_per_atom": 3.95, "band_gap_eV": 0.0, "states_at_fermi_level_per_eV_per_atom": 1.05, "unenhanced_sommerfeld_coefficient_mJ_per_K2_per_mol_of_atoms": 2.47, "density_g_per_cm3": 5.05, "volume_Å3_per_atom": 35.28, "magnetic_order": "ferromagnetic", "kind_of_order_is_decided_in_this_method": true, "net_moment_μB_per_formula_unit": 0.4, "dimensions_of_bonding": 3, "is_polar": false, "nearest_neighbours_Å": {"La–Co": 2.78, "La–Ru": 2.83, "Ca–La": 3.97}, "neighbours": {"Ca": "12 La at 3.97 Å [cuboctahedron]", "La": "1 Co at 2.78 Å, 1 Ru at 2.83 Å (Co–La–Ru 180°), 8 La (4 at 3.93 and 4 at 4.00 Å) and 4 Ca at 3.97 Å", "Co": "6 La at 2.78 Å [octahedron]", "Ru": "6 La at 2.83 Å [octahedron]"}, "lowest_mixture_of_other_formulas": [{"formula": "La4Ru", "space_group": "I4_1/amd", "share_of_atoms": 0.5, "formation_energy_eV_per_atom": -0.244, "structure_is_from": "Alexandria"}, {"formula": "Ca", "share_of_atoms": 0.2}, {"formula": "La4Co", "space_group": "I4_1/amd", "share_of_atoms": 0.167, "formation_energy_eV_per_atom": -0.05, "structure_is_from": "Alexandria"}, {"formula": "LaCo", "space_group": "P6_3/mmc", "share_of_atoms": 0.133, "formation_energy_eV_per_atom": -0.07, "structure_is_from": "our own calculations"}], "energy_above_that_mixture_meV_per_atom": 66}, "notes_on_the_results": {"notes": ["The formation energy is relative to fcc Ca, double hcp La, ferromagnetic fcc Co (lower in r²SCAN than its usual form) and hcp Ru.", "DFT often gives a metal weak moments that the real one lacks, so this one's may not be real."]}, "run_times": {"relaxation_and_ground_state": ["The learned potential PET-OMat, first guess at the structure, which DFT may not use (10 atoms): 7 s on 4 vCPUs (AMD EPYC).", "r²SCAN single point, 4 runs (10 atoms): from 11 s (5×5×5 k-mesh, light settings) to 38 s (128 k-points, spin-polarised, light settings) on 4 vCPUs (AMD EPYC), summing to 1.7 min.", "r²SCAN single point, 2 runs (20 atoms, 64 k-points, spin-polarised, light settings): 26 to 32 s each on 16 vCPUs (AMD EPYC).", "r²SCAN relaxation, 3 runs (10 atoms): from 10 s (7×7×7 k-mesh, 3 steps) to 25 s (7×7×7 k-mesh, spin-polarised, 2 steps) on 16 vCPUs (AMD EPYC), summing to 57 s.", "r²SCAN single point with band energies (10 atoms, 7×7×7 k-mesh, bands at 47 k-points, spin-polarised): 30 s on 16 vCPUs (AMD EPYC).", "Together these used 46 vCPU-minutes."]}}